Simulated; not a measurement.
{"formula": "CsDyZnTe3", "space_group": "Cmcm", "property": "the band gap in LAK, TASK, mTASK or HLE17, semilocal stand-ins for a hybrid", "method": {"name": "a meta-GGA made for gaps, starting from the crystal as relaxed in r²SCAN+rVV10", "program": "VASP 6.6.1", "settings": {"functional": "mTASK"}, "run_in": "mTASK", "in_general": "Each meta-GGA is self-consistent on the ground state's structure and magnetic order, without spin–orbit coupling. Against measured gaps, our mean signed errors for s–p semiconductors and for insulators over 4.5 eV were: TASK +0.1 and −0.5 eV, mTASK +0.4 and +0.5, LAK −0.2 and −2.4, HLE17 −0.3 and −1.7, and r²SCAN −0.6 and −2.5. All were low for oxides with empty d shells, and TASK averaged −0.7 in oxides and fluorides. VASP gives the levels, and our own scripts find the band edges. Any check in GPAW calls Libxc through a wrapper of our own for LAK and HLE17, and makes some of its PAW files afresh.", "caveats": ["Our PAW files hold the 4f electrons of Dy in the core, as those of a trivalent ion, so its 4f moments and levels are left out unless a method treats that shell by name."]}, "values": {"band_gap_in_mTASK_in_eV": 2.62, "excess_of_the_least_direct_gap_over_the_band_gap_in_mTASK_in_eV": 0}, "structure": {"cell": {"a": 4.376, "b": 16.74, "c": 11.604}, "sites": [["Cs", "4c", 0, 0.2556, 0.25], ["Dy", "4a", 0, 0, 0], ["Zn", "4c", 0, 0.5402, 0.25], ["Te", "4c", 0, 0.9419, 0.25], ["Te", "8f", 0, 0.377, 0.557]], "relaxed_in": "r²SCAN+rVV10", "starting_structure": "a measured one from the Crystallography Open Database"}, "notes_on_the_results": {"notes": ["Band gap in mTASK, by VASP, on the structure that r²SCAN+rVV10 gave: 2.62 eV, direct, at Γ.", "Band gap in r²SCAN+rVV10 itself, by our DFT code in the ground state: 1.69 eV, direct, at Γ."]}, "run_times": {"this_calculation": ["VASP, mTASK ground state and band-edge search (12 atoms, 24 k-points): 5.7 min on 16 vCPUs (AMD EPYC)."]}}